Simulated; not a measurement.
{"formula": "TlAg2VCl6", "space_group": "P1", "property": "magnetic ground state among collinear orders", "method": {"name": "r²SCAN+U+rVV10 (U = 1 eV on V)", "program": "dft", "known_error": "On oxides and halides with a U in our tests, it told rightly whether a magnet has a net moment or is an antiferromagnet in 158 of 184, missed measured ordered moments by 0.3 μB on average, and gave an order to 10 of 11 that really have none. Its competing phases and elements may have used any of our builds. Put on one zero, their energies agreed within 0.13 meV per atom in nine of ten, but about one magnetic run in fifty ended in another state."}, "notes": ["The moments are spins alone, and a site's is that within a sphere whose radius is about 0.4 of its atom's shortest bond.", "The values with spin–orbit coupling rest on a further run, with no atom moved and the spins started along c. All the others leave it out.", "In our tests on five chlorides and bromides, the gap in r²SCAN with a U was up to 1.5 eV too narrow.", "With a U, an order of the d orbitals can distort a crystal far more than it really does."], "caution": "Some of these results are doubtful; see the notes after them.", "structure": {"cell": {"a": 6.697, "b": 6.741, "c": 7.272, "alpha": 63.45, "beta": 63.52, "gamma": 60.75}, "sites": [["Tl", "1a", 0, 0, 0], ["Ag", "1a", 0.1752, 0.1711, 0.4681], ["Ag", "1a", 0.7089, 0.7174, 0.8546], ["V", "1a", 0.521, 0.5251, 0.4221], ["Cl", "1a", 0.1501, 0.7302, 0.6431], ["Cl", "1a", 0.3543, 0.5315, 0.191], ["Cl", "1a", 0.4729, 0.1459, 0.6405], ["Cl", "1a", 0.5346, 0.9114, 0.1918], ["Cl", "1a", 0.7369, 0.4647, 0.6458], ["Cl", "1a", 0.9093, 0.3647, 0.1897]], "relaxed_in": "r²SCAN+U+rVV10 (U = 1 eV on V)", "starting_structure": "a calculated one from the Alexandria database"}, "values": {"magnetic_order": "ferromagnetic", "kind_of_order_is_decided_in_this_method": false, "net_moment_μB_per_formula_unit": 2.0, "magnetisation_T": 0.095, "site_moments_μB": {"V": 1.77}, "with_spin_orbit": {"sizes_of_spin_moments_μB": {"V": 1.77}, "net_spin_moment_μB_per_formula_unit": 2.0}, "without_it_on_the_same_k_points": {"sizes_of_spin_moments_μB": {"V": 1.77}, "net_spin_moment_μB_per_formula_unit": 2.0}, "list_of_orders": [{"order": "parallel spins", "energy_meV_per_magnetic_atom": 0}, {"order": "spins opposed in all of the V–V pairs at 6.70 Å, all at 6.74 Å and all at 7.27 Å", "energy_meV_per_magnetic_atom": 0.2}, {"order": "spins opposed in all of the V–V pairs at 6.70 Å, none at 6.74 Å and none at 7.27 Å", "energy_meV_per_magnetic_atom": 0.3}, {"order": "spins opposed in none of the V–V pairs at 6.70 Å, all at 6.74 Å and none at 7.27 Å", "energy_meV_per_magnetic_atom": 0.4}]}, "ground_state": {"method": "r²SCAN+U+rVV10", "program": "dft", "energy_above_hull_meV_per_atom": 50}, "notes_on_the_results": {"notes": ["By their coarse meshes of k-points, the list's energies can be several meV off.", "The lowest orders that were compared lie within 1 meV per magnetic atom of each other, so in this method the crystal would order only below about 10 K, if at all, unless other pairs of spins couple more strongly.", "The crystal's relaxation began in space group R3 with 10 atoms in the primitive cell, and didn't keep that symmetry.", "The magnetic order is undecided, since the lowest states are too close to rank with confidence. One of them has opposed spins and no net moment, and the values are for another.", "This is the lowest state found from nine collinear starts. The list's distances and energies, per V, are from rougher runs with fewer k-points, on the structure relaxed from parallel spins. With the full k-points, and relaxed only where that promised a gain, the best other state lies 0.2 meV per V higher. The gap depends on the order: in r²SCAN+U+rVV10 and on the same k-points, another state, with opposed spins and no net moment, has a gap that is 0.14 eV wider. The list leaves out further states, from +0.4 up.", "The electrons with a U may settle in several states, and this is the lowest that a search found in this cell. The orbitals with a U have less symmetry than the starting structure, and the atoms were free to follow. A run that starts from free atoms' orbitals, with high parallel spins, ends instead in a metal. That lies 29 meV per atom above the lowest state that a search of the orbitals finds, with both on a starting guess that a learned potential had relaxed and DFT hadn't."]}}